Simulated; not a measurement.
{"material": "Au(001) on CeO₂(111) (fluorite structure)", "family": "metal films on oxides and halides", "design": {"metal": "Au(001)", "substrate": "CeO2(111)"}, "interface": "Au(001) on CeO₂(111) (fluorite structure)", "metal_structure": "fcc", "model": "A clean film on a clean face, at 0 K. It is strained to a common cell with at least six of its atoms to a layer, and never to a smaller one or a multiple of that, even where the two lattices match, so it usually meets the face at many different sites. The work of adhesion is the work to part them, or twice the metal's surface energy if that is less. The contact angle follows from it by the Young–Dupré equation.", "method": "r²SCAN+rVV10 with PAW at 450 eV, in the DFT code. The learned potential PET-MAD searched for the face's reconstruction and the film's placing, and DFT relaxed the lowest that it found, with the ceramic's lower half held and the film's outer layers rigid. There is no dipole correction. Each material's crystal and surface energy, and an insulator's band edges, were calculated once beforehand, and aren't among this design's timed runs.", "check_against_measurements": {"summary": "The work of adhesion was compared with published wetting, mostly read at second hand (Harding 1970, Ogino 1973, Li 1992, Gladkikh 2015, and others). Nearly all is of liquid drops, whose works were divided by 0.78, the median ratio of the liquids' measured tensions to the calculated surface energies. On 46 pairs, changes were 0.73 J/m² off, against 0.84 for predicting none, but changes of substrate alone were no better than predicting none, and Fe, Co and Ni on silica came out about 1 J/m² too low. So the least change is supported only for a change of metal. A single contact angle, fitted to all pairs, does better, at 0.60. Pairs that reacted in the laboratory were left out, though some are allowed here, such as Ti on MgO. The angle was not scored, and the height and the barrier are unchecked. Three pairs that were found later, on Y₂O₃ and BaTiO₃, were missed by 0.4 to 0.6 J/m², and leave those figures nearly as they are. Only 16 of the listed crystals were compared, so the rest are unchecked, as are films of Sb, Bi and compounds.", "properties": {"work of adhesion": {"bar": "missed, with an error in a change of 0.73 J/m² where at most 0.45 was allowed, and 73% of signs right where 80% were needed", "least_change_taken_as_resolved": "0.8 J/m²"}}, "failed": {"a work of adhesion's change between two substrates": "an error in a change of 0.68 J/m², against a bar of 0.45 and 0.60 for predicting no change"}}, "warnings": ["A barrier below about 1 eV may be no barrier at all, since r²SCAN's Fermi level stops near its own conduction edge, which lies up to 0.8 eV below HSE06's.", "There is no Hubbard U, and no spin unless the metal is a magnet, so electrons that pass to the oxide's cations are poorly described."], "work_of_adhesion_J_per_m2": 0.86, "work_to_part_J_per_m2": 0.86, "work_to_part_before_sides_relax_J_per_m2": 0.92, "work_to_part_by_PET_MAD_J_per_m2": 0.47, "given_back_as_sides_relax_J_per_m2": {"film": 0.02, "ceramic": 0.04}, "contact_angle_degrees": 112, "metal_surface_energy_J_per_m2": 1.39, "ceramic_surface_energy_mean_of_both_faces_J_per_m2": 1.06, "first_layer_above_highest_ceramic_atom_angstrom": 2.26, "first_layer_to_nearest_ceramic_atom": {"Au–O": {"least_angstrom": 2.29, "mean_angstrom": 2.7, "film_atoms": 12, "film_atoms_near_the_least": 6, "near_means_within_angstrom": 0.35}, "Au–Ce": {"least_angstrom": 3.23, "mean_angstrom": 3.42, "film_atoms": 12, "film_atoms_near_the_least": 11, "near_means_within_angstrom": 0.35}}, "in_the_top_angstrom_of_a_cell_of_the_bare_face": "1 O and 1 Ce", "area_angstrom2": 101.8, "film_principal_strains": [0.0525, -0.0412], "angle_as_laid_between_film_shortest_in_plane_bond_and_face_shortest_repeat_degrees": 5.2, "k_mesh": [4, 2, 1], "electron_barrier_with_HSE06_edges_eV": 0.95, "ceramic_HSE06_gap_on_its_mesh_eV": 3.7, "barrier_range_over_the_middle_atoms_eV": 0.12, "barrier_definition": "The bulk's HSE06 conduction edge, lined up on the electrostatic potential at the slab's middle atoms, less the slab's r²SCAN+rVV10 Fermi level. The range is the span of those atoms' line-ups. That span is between single sites of a thin, relaxed slab, and isn't the mean's error. In 173 test designs the innermost atoms alone moved the mean by at most about 0.25 eV.", "bulk_HSE06_and_r2SCAN_edges_seconds_on_16_CPUs": 5, "structure_relaxed_by_PET_MAD": {"cell_angstrom": [[5.75, 3.32, 0.0], [-7.666, 13.279, 0.0], [0.0, 0.0, 27.299]], "elements": ["O", "O", "O", "O", "O", "O", "O", "O", "Ce", "Ce", "Ce", "Ce", "Ce", "Ce", "Ce", "Ce", "O", "O", "O", "O", "O", "O", "O", "O", "O", "O", "O", "O", "O", "O", "O", "O", "Ce", "Ce", "Ce", "Ce", "Ce", "Ce", "Ce", "Ce", "O", "O", "O", "O", "O", "O", "O", "O", "O", "O", "O", "O", "O", "O", "O", "O", "Ce", "Ce", "Ce", "Ce", "Ce", "Ce", "Ce", "Ce", "O", "O", "O", "O", "O", "O", "O", "O", "Au", "Au", "Au", "Au", "Au", "Au", "Au", "Au", "Au", "Au", "Au", "Au", "Au", "Au", "Au", "Au", "Au", "Au", "Au", "Au", "Au", "Au", "Au", "Au", "Au", "Au", "Au", "Au", "Au", "Au", "Au", "Au", "Au", "Au", "Au", "Au", "Au", "Au", "Au", "Au", "Au", "Au", "Au", "Au", "Au", "Au", "Au", "Au"], "positions_angstrom": [[-1.918, 12.172, 5.5], [-5.751, 12.172, 5.5], [-0.001, 8.852, 5.5], [-3.835, 8.852, 5.5], [1.915, 5.532, 5.5], [-1.918, 5.532, 5.5], [3.832, 2.213, 5.5], [-0.001, 2.213, 5.5], [-3.835, 11.066, 6.263], [-1.918, 14.385, 6.263], [-1.918, 7.746, 6.263], [-0.002, 11.066, 6.263], [-0.002, 4.426, 6.263], [1.915, 7.746, 6.263], [1.915, 1.107, 6.263], [3.832, 4.426, 6.263], [-0.001, 13.278, 7.05], [-3.834, 13.278, 7.05], [1.915, 9.959, 7.05], [-1.918, 9.959, 7.05], [3.832, 6.639, 7.05], [-0.001, 6.639, 7.05], [5.749, 3.319, 7.05], [1.915, 3.319, 7.05], [-3.834, 11.065, 8.576], [-1.918, 14.385, 8.576], [-1.918, 7.745, 8.576], [-0.001, 11.065, 8.576], [-0.001, 4.426, 8.576], [1.915, 7.745, 8.576], [1.915, 1.106, 8.576], [3.832, 4.426, 8.576], [-5.75, 9.959, 9.373], [-3.833, 13.279, 9.373], [-3.833, 6.639, 9.373], [-1.917, 9.959, 9.373], [-1.917, 3.32, 9.373], [-0.0, 6.639, 9.373], [0.0, 0.0, 9.373], [1.917, 3.32, 9.373], [-1.912, 12.175, 10.189], [-5.744, 12.182, 10.167], [-0.024, 8.854, 10.182], [-3.845, 8.831, 10.193], [1.934, 5.525, 10.184], [-1.91, 5.548, 10.177], [3.834, 2.216, 10.176], [0.009, 2.209, 10.184], [-0.008, 13.322, 11.745], [-3.85, 13.302, 11.746], [1.899, 9.904, 11.746], [-1.954, 9.968, 11.74], [3.866, 6.661, 11.736], [0.029, 6.632, 11.739], [5.746, 3.301, 11.734], [1.942, 3.298, 11.758], [-1.903, 12.166, 12.51], [-5.741, 12.19, 12.5], [-0.041, 8.855, 12.505], [-3.85, 8.819, 12.509], [1.954, 5.538, 12.506], [-1.907, 5.556, 12.505], [3.838, 2.226, 12.514], [0.008, 2.205, 12.513], [-3.838, 11.11, 13.375], [-1.954, 14.401, 13.382], [-1.933, 7.731, 13.214], [-0.02, 11.084, 13.228], [0.058, 4.429, 13.382], [1.956, 7.681, 13.386], [1.857, 1.068, 13.387], [3.873, 4.452, 13.33], [4.221, 9.497, 15.712], [2.488, 7.06, 15.516], [6.467, 7.811, 15.531], [1.953, 11.061, 15.698], [5.937, 11.941, 15.748], [1.408, 15.075, 15.522], [-0.327, 12.605, 15.66], [3.693, 13.495, 15.702], [-0.743, 16.907, 15.54], [-2.578, 14.268, 15.53], [-3.037, 18.511, 15.613], [1.015, 19.374, 15.709], [6.217, 9.805, 17.678], [4.416, 7.293, 17.61], [2.642, 4.853, 17.627], [3.942, 11.481, 17.744], [2.211, 8.975, 17.718], [3.444, 15.639, 17.671], [1.686, 13.158, 17.701], [-0.046, 10.664, 17.731], [1.244, 17.258, 17.611], [-0.522, 14.827, 17.578], [-1.02, 18.95, 17.644], [-2.719, 16.46, 17.642], [4.19, 9.407, 19.749], [2.434, 6.917, 19.749], [6.426, 7.747, 19.749], [1.954, 11.066, 19.749], [5.947, 11.896, 19.749], [1.475, 15.216, 19.749], [-0.282, 12.726, 19.749], [3.711, 13.556, 19.749], [-0.761, 16.876, 19.749], [-2.518, 14.386, 19.749], [-2.997, 18.536, 19.749], [0.996, 19.366, 19.749], [6.187, 9.822, 21.799], [4.43, 7.332, 21.799], [2.673, 4.842, 21.799], [3.951, 11.481, 21.799], [2.194, 8.992, 21.799], [3.472, 15.631, 21.799], [1.715, 13.141, 21.799], [-0.042, 10.652, 21.799], [1.236, 17.291, 21.799], [-0.521, 14.801, 21.799], [-1.0, 18.951, 21.799], [-2.757, 16.461, 21.799]]}, "structure_relaxed_by_DFT": {"cell_angstrom": [[5.75, 3.32, 0.0], [-7.666, 13.279, 0.0], [0.0, 0.0, 27.299]], "elements": ["O", "O", "O", "O", "O", "O", "O", "O", "Ce", "Ce", "Ce", "Ce", "Ce", "Ce", "Ce", "Ce", "O", "O", "O", "O", "O", "O", "O", "O", "O", "O", "O", "O", "O", "O", "O", "O", "Ce", "Ce", "Ce", "Ce", "Ce", "Ce", "Ce", "Ce", "O", "O", "O", "O", "O", "O", "O", "O", "O", "O", "O", "O", "O", "O", "O", "O", "Ce", "Ce", "Ce", "Ce", "Ce", "Ce", "Ce", "Ce", "O", "O", "O", "O", "O", "O", "O", "O", "Au", "Au", "Au", "Au", "Au", "Au", "Au", "Au", "Au", "Au", "Au", "Au", "Au", "Au", "Au", "Au", "Au", "Au", "Au", "Au", "Au", "Au", "Au", "Au", "Au", "Au", "Au", "Au", "Au", "Au", "Au", "Au", "Au", "Au", "Au", "Au", "Au", "Au", "Au", "Au", "Au", "Au", "Au", "Au", "Au", "Au", "Au", "Au"], "positions_angstrom": [[-1.918, 12.172, 5.5], [-5.751, 12.172, 5.5], [-0.001, 8.852, 5.5], [-3.835, 8.852, 5.5], [1.915, 5.532, 5.5], [-1.918, 5.532, 5.5], [3.832, 2.213, 5.5], [-0.001, 2.213, 5.5], [-3.835, 11.066, 6.263], [-1.918, 14.385, 6.263], [-1.918, 7.746, 6.263], [-0.002, 11.066, 6.263], [-0.002, 4.426, 6.263], [1.915, 7.746, 6.263], [1.915, 1.107, 6.263], [3.832, 4.426, 6.263], [-0.001, 13.278, 7.05], [-3.834, 13.278, 7.05], [1.915, 9.959, 7.05], [-1.918, 9.959, 7.05], [3.832, 6.639, 7.05], [-0.001, 6.639, 7.05], [5.749, 3.319, 7.05], [1.915, 3.319, 7.05], [-3.834, 11.065, 8.576], [-1.918, 14.385, 8.576], [-1.918, 7.745, 8.576], [-0.001, 11.065, 8.576], [-0.001, 4.426, 8.576], [1.915, 7.745, 8.576], [1.915, 1.106, 8.576], [3.832, 4.426, 8.576], [-5.75, 9.959, 9.373], [-3.833, 13.279, 9.373], [-3.833, 6.639, 9.373], [-1.917, 9.959, 9.373], [-1.917, 3.32, 9.373], [0.0, 6.639, 9.373], [0.0, 0.0, 9.373], [1.917, 3.32, 9.373], [-1.913, 12.172, 10.186], [-5.748, 12.177, 10.173], [-0.022, 8.854, 10.19], [-3.843, 8.838, 10.194], [1.928, 5.531, 10.18], [-1.914, 5.542, 10.183], [3.831, 2.212, 10.178], [0.012, 2.215, 10.186], [-0.009, 13.31, 11.726], [-3.838, 13.289, 11.715], [1.897, 9.914, 11.732], [-1.956, 9.974, 11.735], [3.858, 6.654, 11.718], [0.029, 6.632, 11.724], [5.743, 3.307, 11.711], [1.945, 3.318, 11.735], [-1.917, 12.165, 12.495], [-5.754, 12.179, 12.474], [-0.029, 8.852, 12.495], [-3.849, 8.834, 12.496], [1.946, 5.54, 12.49], [-1.913, 5.544, 12.487], [3.837, 2.21, 12.482], [0.021, 2.214, 12.487], [-3.864, 11.117, 13.33], [-1.955, 14.39, 13.313], [-1.929, 7.728, 13.207], [-0.016, 11.088, 13.226], [0.048, 4.426, 13.322], [1.955, 7.69, 13.341], [1.888, 1.078, 13.305], [3.882, 4.458, 13.323], [4.198, 9.46, 15.689], [2.432, 6.999, 15.529], [6.386, 7.715, 15.533], [1.962, 11.059, 15.67], [5.933, 11.919, 15.712], [1.487, 15.174, 15.529], [-0.279, 12.667, 15.619], [3.729, 13.524, 15.635], [-0.76, 16.895, 15.537], [-2.502, 14.391, 15.542], [-3.067, 18.485, 15.539], [0.967, 19.348, 15.641], [6.204, 9.786, 17.611], [4.399, 7.272, 17.567], [2.639, 4.835, 17.564], [3.943, 11.484, 17.669], [2.197, 8.965, 17.652], [3.458, 15.656, 17.587], [1.71, 13.175, 17.619], [-0.045, 10.672, 17.655], [1.235, 17.268, 17.566], [-0.508, 14.833, 17.561], [-1.046, 18.929, 17.579], [-2.753, 16.444, 17.58], [4.185, 9.402, 19.624], [2.428, 6.912, 19.624], [6.421, 7.742, 19.624], [1.949, 11.062, 19.624], [5.942, 11.892, 19.624], [1.469, 15.211, 19.624], [-0.288, 12.722, 19.624], [3.706, 13.552, 19.624], [-0.767, 16.871, 19.624], [-2.524, 14.382, 19.624], [-3.003, 18.531, 19.624], [0.99, 19.361, 19.624], [6.181, 9.817, 21.674], [4.424, 7.327, 21.674], [2.667, 4.837, 21.674], [3.945, 11.477, 21.674], [2.188, 8.987, 21.674], [3.466, 15.626, 21.674], [1.709, 13.137, 21.674], [-0.048, 10.647, 21.674], [1.23, 17.286, 21.674], [-0.527, 14.796, 21.674], [-1.006, 18.946, 21.674], [-2.763, 16.456, 21.674]]}, "run_times": ["search of a film's placings with PET-MAD (120 atoms): 102 s on 16 vCPUs (AMD EPYC).", "r²SCAN+rVV10 relaxation of a slab, 3 runs (72 to 120 atoms): 454 to 2,948 s each on 16 vCPUs (Intel Xeon).", "r²SCAN+rVV10 relaxation of a slab, 2 runs (48 atoms): 91 to 158 s each on 16 vCPUs (AMD EPYC, Intel Xeon).", "r²SCAN+rVV10 levels of a slab (120 atoms): 624 s on 16 vCPUs (AMD EPYC)."]}